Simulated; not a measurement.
{"material": "amorphous SiO₂/largely crystalline HfO₂ with an oxide layer of 50% Na and 50% Nb", "family": "dipole layers between amorphous silica and largely crystalline hafnia", "design": {"dopant": "Na", "codopant": "Nb", "share": 50}, "added_cations_1e14_per_cm2": {"Na": 3.63, "Nb": 3.63}, "method": "Learned potentials made this structure. NEP89 quenched the two films, and PET-MAD relaxed them, and then, with every mass set to 25 u, melted the middle of the stack at 5000 K, held it at 3200 K for 4.5 ps, cooled it to 1400 K in 9 ps and then to 100 K, and relaxed it. r²SCAN at 500 eV (PAW, Γ point, dipole correction) then relaxed it for up to 12 steps, towards 0.12 eV/Å. Atoms tagged 0 stayed where the potentials put them, and those tagged 2 moved as one body. The undoped stacks' and crystalline oxides' values were calculated beforehand in the DFT code, with the same PAW files. A threshold shift is the vacuum step of a blank, which is the same stack with a layer of HfO₂, less this stack's.", "check_against_measurements": "This method missed its check: for six elements, differences between mean shifts were 0.32 V off, where 0.25 was allowed and predicting no change gives 0.44. That supports a large change's direction, and not its size. The other quantities are unchecked. No measured shift was compared for Na. No measured shift was compared for Nb.", "limits": "There is no silicon channel, gate metal or fixed charge, and the layer was put at the interface by hand. The potentials have no explicit long-range electrostatics. PET-MAD's energies favour large dipoles more than r²SCAN's do, so it probably exaggerates differences between layers. The slab's free faces can set its gap. The melt's height is fixed by an assumed volume for each oxide, which the added thickness mostly repeats.", "note": "This is one small glass. Its step scatters from glass to glass by 0.6 to 1.2 V, depending on the layer, so only the mean of many is a prediction. A state's shares are as the DFT code divides it among the atoms, and another division would give other shares.", "zero_of_the_shifts": "The blank only adds HfO₂ to HfO₂, which should shift nothing, yet its vacuum step lies 0.26 ± 0.05 V from that of the stack with no layer, for an unknown cause. So the zero of these shifts is unsure by about that much, and those from the blank were mostly more negative than the measured ones.", "threshold_shift_of_all_cells_V": {"mean": -1.181, "standard_error": 0.086, "cells": 126, "mean_from_the_stack_with_no_layer": -0.92}, "r2SCAN": {"vacuum_step_hafnia_less_silica_eV": -0.515, "slab_gap_eV": 2.721, "highest_filled_state_shares": {"O": 0.94, "Si": 0.05, "Hf": 0.0, "Nb": 0.0, "Na": 0.01}, "lowest_empty_state_shares": {"O": 0.3, "Si": 0.01, "Hf": 0.05, "Nb": 0.64, "Na": 0.0}, "threshold_shift_V": -0.85, "largest_force_left_eV_per_angstrom": 0.101, "dopants": {"Na": {"effective_coordination_number": 3.89, "oxygen_bond_angstrom": 2.381, "share_of_its_oxygens_on_Si": 0.5, "share_of_its_oxygens_on_Hf": 0.56}, "Nb": {"effective_coordination_number": 4.78, "oxygen_bond_angstrom": 1.929, "share_of_its_oxygens_on_Si": 0.26, "share_of_its_oxygens_on_Hf": 0.74}}, "Si_O_Si_bridges": 44, "oxygens_on_one_Si": 9, "O_O_bonds": 0}, "structure_from_the_learned_potentials": {"cell_angstrom": [10.5, 10.5, 29.0], "elements": "O O O O O Si Si O Si Si Si Si O O O O O O Si O O O Si O Si Si O Si Si O O O O O O Si O O O O Si O O O O Si Si Si O O O Si Si Si O O O O O O O Si O O O Si O O Si Si O O Hf O O O Hf Hf O O O O Hf O O Hf O O Hf O Hf O O O Hf O O O O O Hf Hf O O O O O O O Hf O O O O O O O Hf Hf Hf Hf O O O O O Hf O O Hf Hf O O Hf Hf O O Hf Hf O Hf Hf O O O O O O O O Nb Na Nb O Nb O Na Na O O O O Nb Na", "tags": "00011101110100101100001110110011101000110001010010101100001001111000111112211211212111211122221112222112222221121112112221112222221211211211122111111111111111111111", "positions_angstrom": [[0.65, 7.372, 8.691], [7.923, 1.244, 8.92], [8.606, 9.774, 5.907], [3.474, 3.369, 13.402], [1.754, 0.682, 11.761], [7.697, 6.705, 10.123], [7.054, 9.508, 6.349], [6.36, 6.897, 11.062], [7.912, 2.847, 9.307], [5.446, 6.134, 12.2], [3.577, 5.791, 7.282], [2.98, 10.093, 12.356], [9.646, 9.429, 8.214], [1.666, 3.479, 5.355], [8.808, 7.893, 10.189], [0.365, 2.667, 7.453], [10.321, 4.37, 12.393], [2.209, 6.696, 10.906], [6.63, 6.561, 7.085], [2.725, 1.775, 6.976], [2.504, 6.864, 6.682], [7.392, 6.573, 8.529], [3.861, 3.594, 11.876], [0.4, 9.347, 10.471], [6.984, 1.988, 13.88], [6.426, 0.661, 8.657], [5.681, 0.37, 10.038], [9.753, 4.462, 10.831], [10.016, 9.482, 6.646], [9.395, 3.806, 5.582], [9.248, 3.026, 10.317], [8.497, 5.458, 10.771], [4.594, 10.472, 12.41], [0.58, 0.2, 6.463], [6.707, 1.448, 12.362], [1.262, 1.297, 7.466], [8.175, 3.65, 7.895], [7.003, 2.709, 5.656], [6.537, 3.257, 9.901], [2.622, 4.053, 10.918], [0.353, 3.848, 6.306], [1.536, 0.612, 8.894], [5.041, 6.431, 7.373], [4.35, 2.22, 11.191], [3.737, 4.37, 6.536], [2.481, 7.154, 12.422], [5.783, 1.675, 5.965], [3.136, 2.977, 5.971], [8.165, 1.082, 14.585], [4.432, 2.27, 5.238], [1.326, 6.39, 13.32], [7.929, 3.869, 6.308], [2.04, 5.323, 10.09], [1.677, 10.337, 10.318], [6.676, 9.743, 7.922], [6.801, 7.912, 6.18], [5.627, 1.62, 7.599], [6.175, 0.134, 5.523], [4.056, 6.833, 12.719], [0.434, 5.36, 6.923], [0.163, 8.031, 6.23], [10.106, 8.454, 9.406], [3.059, 9.591, 10.64], [4.998, 4.709, 11.623], [2.268, 8.672, 12.841], [0.928, 6.899, 7.136], [2.892, 5.455, 8.713], [7.207, 5.324, 6.198], [5.409, 1.016, 11.485], [0.122, 5.352, 13.674], [0.477, 4.969, 9.904], [9.182, 5.81, 14.3], [9.089, 0.355, 16.146], [1.569, 0.176, 21.749], [10.313, 8.281, 23.76], [6.775, 6.149, 20.177], [3.628, 1.888, 14.788], [3.316, 1.592, 22.233], [10.265, 9.575, 19.307], [10.248, 1.402, 20.149], [6.818, 0.222, 23.704], [0.808, 4.651, 14.963], [10.314, 6.841, 22.236], [1.87, 9.454, 17.781], [3.256, 0.712, 16.472], [8.683, 5.578, 19.692], [5.065, 7.955, 21.946], [1.525, 1.758, 18.282], [1.56, 0.047, 19.52], [5.38, 3.749, 18.644], [5.066, 9.428, 23.334], [8.577, 5.427, 21.75], [3.316, 0.223, 23.706], [8.562, 7.953, 21.948], [3.539, 2.512, 18.377], [3.434, 1.359, 20.03], [3.103, 4.167, 19.446], [6.812, 8.281, 23.762], [5.065, 2.707, 21.942], [6.817, 5.472, 23.705], [5.066, 4.178, 23.333], [1.49, 5.442, 19.506], [8.271, 6.968, 18.239], [10.318, 5.472, 23.71], [3.316, 5.473, 23.707], [3.316, 8.283, 23.76], [8.577, 0.175, 21.75], [1.568, 5.425, 21.75], [10.318, 0.221, 23.707], [8.519, 10.437, 19.71], [8.42, 1.163, 17.994], [8.566, 2.704, 21.947], [3.302, 6.678, 20.076], [6.995, 9.192, 19.462], [10.358, 4.21, 20.035], [1.565, 7.954, 21.949], [3.096, 3.28, 16.382], [3.392, 7.981, 18.24], [3.314, 6.843, 22.235], [6.813, 6.842, 22.236], [1.566, 9.428, 23.335], [5.253, 1.346, 18.014], [0.822, 4.243, 17.767], [1.447, 2.037, 14.708], [5.07, 0.18, 21.749], [10.318, 3.031, 23.757], [8.566, 9.427, 23.335], [6.814, 3.032, 23.759], [1.569, 2.704, 21.946], [1.568, 4.177, 23.334], [10.115, 2.775, 18.703], [3.318, 3.032, 23.759], [6.839, 1.3, 20.096], [4.923, 5.436, 19.63], [6.815, 1.594, 22.234], [10.347, 6.705, 20.075], [6.9, 6.735, 15.985], [8.569, 4.177, 23.334], [5.24, 10.414, 19.507], [7.059, 3.963, 16.298], [6.834, 2.685, 17.863], [10.317, 1.591, 22.233], [5.067, 5.428, 21.748], [8.26, 3.784, 18.754], [9.994, 2.29, 16.536], [5.622, 1.861, 14.757], [3.394, 9.381, 19.73], [7.923, 9.285, 16.707], [1.889, 6.649, 17.936], [5.068, 6.657, 18.055], [7.426, 5.197, 14.885], [4.574, 3.22, 9.035], [6.823, 7.931, 17.497], [0.27, 9.911, 15.671], [1.121, 3.191, 16.092], [7.515, 3.529, 13.81], [0.184, 1.931, 12.748], [2.752, 5.955, 15.765], [2.886, 0.098, 14.054], [3.1, 8.194, 15.975], [5.194, 9.1, 17.808], [6.298, 5.917, 13.557], [2.219, 9.792, 15.839], [10.419, 7.9, 17.858]]}, "structure_after_r2SCAN": {"cell_angstrom": [10.5, 10.5, 29.0], "elements": "O O O O O Si Si O Si Si Si Si O O O O O O Si O O O Si O Si Si O Si Si O O O O O O Si O O O O Si O O O O Si Si Si O O O Si Si Si O O O O O O O Si O O O Si O O Si Si O O Hf O O O Hf Hf O O O O Hf O O Hf O O Hf O Hf O O O Hf O O O O O Hf Hf O O O O O O O Hf O O O O O O O Hf Hf Hf Hf O O O O O Hf O O Hf Hf O O Hf Hf O O Hf Hf O Hf Hf O O O O O O O O Nb Na Nb O Nb O Na Na O O O O Nb Na", "tags": "00011101110100101100001110110011101000110001010010101100001001111000111112211211212111211122221112222112222221121112112221112222221211211211122111111111111111111111", "positions_angstrom": [[0.65, 7.372, 8.691], [7.923, 1.244, 8.92], [8.606, 9.774, 5.907], [3.792, 3.602, 13.392], [1.74, 0.752, 11.723], [7.715, 6.75, 10.116], [7.054, 9.508, 6.349], [6.401, 7.047, 11.044], [7.938, 2.842, 9.308], [5.451, 6.246, 12.118], [3.577, 5.791, 7.282], [3.012, 10.227, 12.328], [9.646, 9.429, 8.214], [1.666, 3.479, 5.355], [8.843, 7.912, 10.187], [0.365, 2.667, 7.453], [10.335, 4.427, 12.379], [2.226, 6.829, 10.826], [6.63, 6.561, 7.085], [2.725, 1.775, 6.976], [2.504, 6.864, 6.682], [7.392, 6.573, 8.529], [3.938, 3.76, 11.822], [0.447, 9.343, 10.469], [7.114, 2.115, 13.76], [6.426, 0.661, 8.657], [5.658, 0.408, 10.024], [9.753, 4.503, 10.831], [10.016, 9.482, 6.646], [9.395, 3.806, 5.582], [9.266, 3.057, 10.308], [8.476, 5.477, 10.757], [4.614, 10.666, 12.391], [0.58, 0.2, 6.463], [6.765, 1.565, 12.261], [1.262, 1.297, 7.466], [8.175, 3.65, 7.895], [7.003, 2.709, 5.656], [6.55, 3.211, 9.9], [2.585, 4.187, 11.017], [0.353, 3.848, 6.306], [1.536, 0.612, 8.894], [5.041, 6.431, 7.373], [4.351, 2.36, 11.127], [3.737, 4.37, 6.536], [2.493, 7.283, 12.35], [5.783, 1.675, 5.965], [3.136, 2.977, 5.971], [8.371, 1.227, 14.356], [4.432, 2.27, 5.238], [1.305, 6.528, 13.201], [7.929, 3.869, 6.308], [2.033, 5.406, 10.1], [1.694, 10.37, 10.32], [6.676, 9.743, 7.922], [6.801, 7.912, 6.18], [5.627, 1.62, 7.599], [6.175, 0.134, 5.523], [4.058, 6.924, 12.649], [0.434, 5.36, 6.923], [0.163, 8.031, 6.23], [10.134, 8.469, 9.405], [3.105, 9.678, 10.637], [5.011, 4.887, 11.378], [2.333, 8.792, 12.835], [0.928, 6.899, 7.136], [2.892, 5.455, 8.713], [7.207, 5.324, 6.198], [5.437, 1.171, 11.422], [0.147, 5.467, 13.616], [0.474, 5.029, 9.904], [9.204, 5.967, 14.185], [9.198, 0.499, 15.974], [1.714, 0.355, 21.587], [10.458, 8.461, 23.597], [6.918, 6.345, 20.012], [3.801, 2.021, 14.689], [3.461, 1.772, 22.071], [10.398, 9.746, 19.166], [10.388, 1.578, 19.986], [6.963, 0.402, 23.542], [0.854, 4.836, 14.923], [10.459, 7.02, 22.074], [1.985, 9.608, 17.65], [3.346, 0.861, 16.337], [8.816, 5.754, 19.528], [5.21, 8.135, 21.784], [1.673, 1.93, 18.142], [1.692, 0.231, 19.372], [5.527, 3.906, 18.546], [5.211, 9.608, 23.172], [8.722, 5.607, 21.588], [3.46, 0.403, 23.543], [8.707, 8.133, 21.786], [3.686, 2.711, 18.261], [3.571, 1.54, 19.888], [3.254, 4.364, 19.308], [6.957, 8.461, 23.6], [5.21, 2.886, 21.78], [6.962, 5.651, 23.543], [5.211, 4.358, 23.171], [1.627, 5.616, 19.344], [8.407, 7.142, 18.069], [10.463, 5.652, 23.547], [3.461, 5.653, 23.545], [3.461, 8.463, 23.598], [8.722, 0.355, 21.588], [1.713, 5.605, 21.588], [10.463, 0.401, 23.545], [8.662, 10.612, 19.551], [8.557, 1.311, 17.818], [8.711, 2.884, 21.785], [3.449, 6.868, 19.917], [7.132, 9.38, 19.319], [10.51, 4.377, 19.887], [1.71, 8.133, 21.787], [3.273, 3.413, 16.256], [3.53, 8.143, 18.108], [3.459, 7.023, 22.072], [6.958, 7.022, 22.074], [1.711, 9.608, 23.173], [5.362, 1.505, 17.865], [0.988, 4.403, 17.626], [1.639, 2.337, 14.464], [5.215, 0.359, 21.587], [10.463, 3.211, 23.595], [8.711, 9.607, 23.173], [6.959, 3.212, 23.596], [1.714, 2.884, 21.783], [1.713, 4.357, 23.172], [10.262, 2.961, 18.554], [3.463, 3.211, 23.597], [6.988, 1.513, 19.91], [5.068, 5.614, 19.479], [6.96, 1.774, 22.072], [10.483, 6.877, 19.905], [6.988, 6.885, 15.839], [8.714, 4.357, 23.172], [5.368, 10.583, 19.358], [7.164, 4.086, 16.189], [6.966, 2.81, 17.793], [10.462, 1.77, 22.071], [5.212, 5.608, 21.586], [8.412, 3.956, 18.6], [10.177, 2.391, 16.372], [5.803, 1.931, 14.702], [3.526, 9.571, 19.582], [8.017, 9.446, 16.533], [2.024, 6.821, 17.78], [5.186, 6.808, 17.886], [7.474, 5.307, 14.772], [4.615, 3.31, 8.99], [6.944, 8.089, 17.335], [0.368, 10.065, 15.535], [1.279, 3.318, 15.959], [7.619, 3.657, 13.673], [0.102, 1.922, 12.764], [2.924, 6.074, 15.654], [2.912, 0.274, 13.982], [3.244, 8.339, 15.842], [5.326, 9.265, 17.676], [6.259, 5.951, 13.48], [2.324, 9.91, 15.724], [10.557, 8.062, 17.715]]}, "run_times": ["melt and quench of 2 cells with the learned potential PET-MAD, 64 runs (164 atoms): 2,143 to 8,063 s each on 4 vCPUs (AMD EPYC, Intel Xeon).", "r²SCAN relaxation, 127 runs (164 atoms): 98 to 1,112 s each on 16 vCPUs (AMD EPYC, Intel Xeon).", "HSE06 single point, 3 runs (164 atoms): 463 to 929 s each on 16 vCPUs (AMD EPYC, Intel Xeon)."]}